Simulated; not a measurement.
{"formula": "ZnSeO3", "space_group": "Pnma", "property": "point defect", "of": {"defect": "Zn vacancy"}, "method": {"name": "HSE06 supercell at one k-point, with the atoms held where r²SCAN left them after a search in PBEsol, and corrected for its size", "program": "VASP 6.6.1, with our DFT code for the band gap and the permittivities, and pydefect 0.10.1 for the correction", "known_error": "This sort of defect wasn't checked systematically, but donors' levels deeper than 0.1 eV were 0.3 eV from measured ones on average, and anion vacancies' 0.5 eV; it binds localised holes less deeply than our study in r²SCAN, by up to 2 eV in the widest gaps."}, "notes": ["Charges from +4 to −2 were calculated, in a supercell of 80 atoms whose images lie 10.1 Å apart. There, at one mean-value k-point, away from Γ, VASP relaxed 56 defect structures with PBEsol, and then, with r²SCAN, the best at each charge that the defect held. A relaxation stops, often at its first step in the second functional, once it is predicted to gain under 4 meV more in the first or 8 meV in the second, and that gain is counted. One that runs out of steps may have up to 50 meV left. The size correction (after Kumagai and Oba) uses a static permittivity of 10 to 21 by axis.", "VASP then ran HSE06 on six of the defect's structures and on the perfect cell, with the atoms held. Those are the states that were stable in r²SCAN or might become so, and the hybrid hasn't tested any other charge. The valence-band top is the perfect cell's highest level, moved by r²SCAN's step from its k-point to the true top, and the gap of 5.2 eV is HSE06's by our DFT code.", "The remaining notes are on the crystal's structure and ground state.", "A real form can lie above another if it is made at high pressure or temperature. DFT can also misrank two forms, as r²SCAN puts rutile above anatase, and hcp Co above bcc.", "The gap in r²SCAN is typically 20 to 30% too narrow, by our tests."], "caution": "Some of these results are doubtful; see the notes after them.", "values": {"stable_charges": null, "transition_levels": null}, "structure": {"cell": {"a": 5.929, "b": 7.661, "c": 5.046}, "sites": [["Zn", "4a", 0, 0, 0], ["Se", "4c", 0.0271, 0.25, 0.484], ["O", "4c", 0.0743, 0.25, 0.8203], ["O", "8d", 0.1878, 0.0777, 0.3679]], "relaxed_in": "r²SCAN", "starting_structure": "a calculated one from the Materials Project"}, "ground_state": {"method": "r²SCAN", "program": "our DFT code", "energy_above_hull_meV_per_atom": 44, "magnetic_order": "none"}, "notes_on_the_results": {"notes": ["Its levels in HSE06 aren't settled, since not every run finished soundly.", "Counting from the valence-band top, the study from r²SCAN's energies, in the same gap, has (+2/−1) unsettled at 0.70 eV; (−1/−2) at 1.38 eV. That study's energy at a charge of −1 isn't plain r²SCAN's, whose self-interaction tends to spread a carrier. The trapped hole's energy is taken from its orbital, as calculated in the same structure without that carrier.", "These further numbers aren't settled. By HSE06's own states, at +2, +1, 0, −1 and −2, (+2/−1) lies 0.96 eV above the valence-band top, and (−1/−2) lies 0.96 eV above the valence-band top.", "The remaining notes are on the crystal's structure and ground state.", "The crystal lies 44 meV per atom above another structure of this formula, a measured one (COD 9017370) in space group Pbca."]}, "run_times": {"this_property": ["Our DFT code, r²SCAN single point (20 atoms, 54 k-points): 9 s on 4 vCPUs (Intel Xeon 6975P-C).", "Our DFT code, HSE06 single point with band energies (20 atoms, 24 k-points, bands at 3 k-points): 77 s on 16 vCPUs (Intel Xeon).", "Our DFT code, r²SCAN single point with band energies (20 atoms, 96 k-points, bands at 4 k-points): 12 s on 4 vCPUs (Intel Xeon).", "Our DFT code, r²SCAN DFPT Γ-point phonons, permittivity and Born charges with their ground state (20 atoms, 54 k-points, further k-points of its own for the field's response): 56 s on 16 vCPUs (AMD EPYC).", "pydefect, finite-size charge corrections, 67 runs: 2 to 5 s each on 4 vCPUs, summing to 3.2 min.", "Its runs, timed or not, include those on the perfect crystal, and the semilocal search for the defect's structures."]}}